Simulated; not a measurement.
{"step": "SiF2I2* → SiFI2* + F*", "face": "NbSi₂(10-12)", "about": "Part of a network of reactions for the thermal atomic layer deposition of NbSi2 on itself. The slab was cut from the crystal at rev-vdW-DF2's lattice (a = 4.810, c = 6.607 Å), and is 7.6 Å thick, with its lowest 52% of atoms held and Si outermost. In rev-vdW-DF2 it had the lowest surface energy, by only 1 to 3%, of 24 endings of 6 low-index faces that aren't polar, each in its smallest cell, at chemical potentials midway between those of the film's equilibria with its two neighbouring solids. In rev-vdW-DF2's tests of this slab with Cl, CO and an adatom, a finer k-mesh than the energies' moved an energy of adsorption by up to 0.006 eV (0.5%), a wider cell (where the site was the same) by 0.01 eV (1.0%), and more held layers by 0.03 eV (2.5%), where the percentages are of those energies' mean size.", "method": "Plane-wave PAW DFT in our DFT code. rev-vdW-DF2 made the structures and vibrations, from starts that learned potentials proposed, and r²SCAN+rVV10, optB88-vdW and RPBE are single points on those structures. optB88-vdW is close kin to rev-vdW-DF2, so their agreement shows little, and RPBE has no dispersion, so it binds large fragments too weakly. A star marks what is adsorbed. Each fragment is alone in its cell on a clean face, where a film that grows is crowded and rough. Energies are electronic, with no zero-point energy unless they say so. The slab is Nb27Si60, with its lowest 45 atoms held, in a cell of 1.53 nm² by 25 Å, with a dipole correction. Its k-mesh is 2×2 shifted for structures and 3×3 shifted for energies, which are extrapolated from a Gaussian smearing of 0.2 eV. Each energy had a search for lower electronic states. rev-vdW-DF2's also tested for a magnet, and the other methods have spin only where it found one. Wavenumbers are with the slab held still, so by the reduced mass the stretch of a bond to one of its atoms is too low, by up to about half where that atom is much the lighter. Reactants and products are each at their lowest found, and apart, from runs that aren't among those timed here. For a metal complex that any cycle doses, a whole silane, H2, O2, O3 and N2O, that is only among the forms in which it lands from the gas. Free molecules and solids were relaxed in rev-vdW-DF2 too, in cells and meshes of their own, and each method has one cutoff for them and the slab. Atoms count as bonded within 1.22 times the sum of their covalent radii plus 0.1 Å, and hollows of different stacking aren't told apart.", "search": "The learned potential PET-MAD began 36 scans and 80 guesses with the bonds half made, and refined the lowest. Another learned potential climbed from 32 copies of the lowest tops. DFT tried 3 of the lowest paths, and a lower one may exist. Moves between sites and conformers are taken to be faster than the step. One calculator jumped between all these structures, which is the likely cause of any warning on its trajectory's energy.", "known_errors": ["Against 15 barriers of small molecules on Ru, Rh, Ir and NiAl, derived from measurements (three are those of functionals that match molecular beams, one of them RPBE), the mean absolute error was 0.41 eV (46% of the mean size) in rev-vdW-DF2, 0.50 (55%) in r²SCAN+rVV10, 0.35 (39%) in optB88-vdW and 0.16 (18%) in RPBE. On average rev-vdW-DF2 put the 7 from the gas 0.56 eV (77%) too low, the 5 splittings on the surface 0.29 eV (31%) too low and the 3 recombinations 0.28 eV (22%) too high. In rev-vdW-DF2, 29 differences between them of over 0.2 eV (0.87 on average) were 58% off, and 86% had the right sign. So rev-vdW-DF2 missed our pass mark (0.2 eV and 25%, with differences under 50% off and 85% right in sign). RPBE met it. Trends between faces are barely tested. No measured case had a halogen, a precursor or a large ligand, or was on Mo or a silicide.", "A random 162 steps were searched again on PET-MAD alone, about three times as hard and from another seed. In rev-vdW-DF2 its top was over 0.1 eV lower (about 14% of a typical barrier) in 24, and that much higher in 11. Only 10 of the lower ones were converged saddles that lead to the products, and those were at most 0.5 eV lower.", "As a test of the program alone, VASP made r²SCAN+rVV10 single points on the same structures for 1099 steps of smaller fragments without spin. Its barriers differed from our DFT code's by a mean 0.004 eV (0.6% of their mean size), and by at most 0.03."], "outcome": "The top is a saddle that was converged on DFT's forces, with a negative curvature along its mode. DFT relaxations from its two sides gave the structures before and after it. Those could stop at 0.05 eV/Å, so either may be a shelf and no true minimum. It's the highest point of a path of several stages, not all of which DFT followed. The reactants are still whole on both sides of this saddle, so it only changes how they're bound. A further search went on from there towards the products, and its top lies 0.36 eV lower in rev-vdW-DF2, though that is no converged saddle.", "top_above_the_reactants_eV": {"rev-vdW-DF2": 0.68, "r²SCAN+rVV10": 0.7, "optB88-vdW": 0.64, "RPBE": 0.71, "range": "0.07 eV, 10% of their mean size (0.06 eV without RPBE)"}, "top_above_the_free_molecule_eV": {"rev-vdW-DF2": 0.13, "r²SCAN+rVV10": 0.16, "optB88-vdW": 0.04, "RPBE": 1.0, "range": "0.96 eV, 289% of their mean size (0.12 eV without RPBE)", "signs": "agree"}, "reaction_energy_eV": {"rev-vdW-DF2": -0.83, "r²SCAN+rVV10": -0.79, "optB88-vdW": -0.76, "RPBE": -0.48, "range": "0.35 eV, 49% of their mean size (0.07 eV without RPBE)", "signs": "agree"}, "rates": {"about": "By transition-state theory, at kT/h over the highest in free energy of the top and the two sides, with no tunnelling, diffusion or count of equivalent paths. Where two fragments meet, a constant is per site, and is to be multiplied by both coverages. The adsorbate's atoms vibrate harmonically on a rigid slab, with imaginary modes and those under 50 cm⁻¹ raised to that, which understates the entropy of what is loosely bound.", "°C": [200, 300, 400], "forward": {"rev-vdW-DF2_zero_point_change_to_the_top_eV": -0.03, "rev-vdW-DF2_prefactor_over_the_top_at_300_°C_per_s": "8.5e+11", "log10_rate_constant_per_s": {"rev-vdW-DF2": [5.0, 6.2, 7.1], "r²SCAN+rVV10": [4.8, 6.1, 7.0], "optB88-vdW": [5.4, 6.6, 7.4], "RPBE": [4.7, 6.0, 6.9], "range": [0.7, 0.6, 0.5], "range_without_RPBE": [0.6, 0.5, 0.4]}}, "backward": {"rev-vdW-DF2_zero_point_change_to_the_top_eV": 0.0, "rev-vdW-DF2_prefactor_over_the_top_at_300_°C_per_s": "1.6e+12", "log10_rate_constant_per_s": {"rev-vdW-DF2": [-3.9, -1.1, 0.9], "r²SCAN+rVV10": [-3.7, -0.9, 1.0], "optB88-vdW": [-2.7, -0.1, 1.7], "RPBE": [-0.5, 1.8, 3.3], "range": [3.4, 2.9, 2.4], "range_without_RPBE": [1.2, 1.0, 0.8]}}, "from_the_gas": {"about": "Of an ideal gas that is trapped at every collision, and then either leaves or takes this step, on 15 sites a nm².", "collisions_per_site_and_s_at_10_Pa": [4500.0, 4100.0, 3800.0], "log10_chance_per_collision": {"rev-vdW-DF2": [-6.7, -6.3, -6.0], "r²SCAN+rVV10": [-7.1, -6.6, -6.2], "optB88-vdW": [-5.7, -5.5, -5.3], "RPBE": [-16.1, -14.0, -12.6], "range": [10.4, 8.5, 7.3], "range_without_RPBE": [1.4, 1.1, 0.9]}}}, "in_rev-vdW-DF2": {"apart": {"SiF2I2*": "I to 1 Nb", "F*": "F to 1 Nb and 1 Si", "SiFI2*": "Si to 1 Nb; I to 1 Nb and 1 Si"}, "along_the_path": {"before": {"eV_against_the_top_on_the_structures_mesh": -0.45, "parting_Si2–F3_Å": 1.59, "bonded": "no bond to the slab"}, "top": {"eV_against_the_top_on_the_structures_mesh": 0.0, "parting_Si2–F3_Å": 1.75, "bonded": "Si to 1 Si; F to 1 Nb"}, "after": {"eV_against_the_top_on_the_structures_mesh": -0.35, "parting_Si2–F3_Å": 2.03, "bonded": "Si to 1 Si; F to 1 Nb"}}, "at_the_top": {"bonds_to_the_slab_Å": {"Si2–Si(s)": [2.52], "F3–Nb(s)": [2.31]}, "own_bonds_Å": {"F1–Si2": 1.64, "Si2–F3": 1.75, "Si2–I4": 2.52, "Si2–I5": 2.51}, "bader_charge_e": -0.42, "bader_charges_e": {"F1": -0.86, "Si2": 2.17, "F3": -0.88, "I4": -0.41, "I5": -0.45}, "work_function_eV": {"clean": 4.98, "with_it": 5.56}, "d_band_centre_of_the_bonded_atoms_when_clean_eV": 0.64, "largest_move_of_a_slab_atom_Å": 0.14, "wavenumbers_cm-1": "36i 12 26 28 58 89 99 125 163 232 276 298 379 466 756", "structure_Å": "F1 0.00 0.00 2.57; Si2 0.25 1.61 2.36; F3 -0.50 3.00 1.59; I4 2.62 2.26 2.88; I5 -1.00 2.21 4.46; Si(s) 0.67 0.92 -0.03; Nb(s) -0.96 2.95 -0.67"}}, "notes": ["SiF2I2* is taken as it lands from the gas, with no full bond from its Si to the slab. A form with one may be much lower, and may be the one in which it lands on another face.", "In RPBE the reactant lies above the free molecule at this structure, so that method's rates here mean little."], "run_times": ["a search for a fragment's poses with the learned potential PET-MAD (92 atoms): 730 s on 16 vCPUs (Intel Xeon).", "a search for a step's saddles with the learned potential PET-MAD, 2 runs (92 atoms): 861 to 4,958 s each on 16 vCPUs (Intel Xeon).", "rev-vdW-DF2 search for a saddle and its ends in our DFT code, with the learned potential PET-MAD choosing the steps, 2 runs (92 atoms): 1,124 to 7,077 s each on 16 vCPUs (AMD EPYC, Intel Xeon).", "rev-vdW-DF2 relaxation of a slab in our DFT code (87 atoms): 33 s on 16 vCPUs (AMD EPYC).", "rev-vdW-DF2 single point on a slab in our DFT code, with a search for lower electronic states, 3 runs (87 to 92 atoms): 16 to 263 s each on 16 vCPUs (AMD EPYC).", "r²SCAN+rVV10 single point on a slab in our DFT code, with a search for lower electronic states, 2 runs (87 to 92 atoms): 89 to 303 s each on 16 vCPUs (AMD EPYC, Intel Xeon).", "optB88-vdW single point on a slab in our DFT code, with a search for lower electronic states, 2 runs (87 to 92 atoms): 48 to 52 s each on 16 vCPUs (AMD EPYC).", "RPBE single point on a slab in our DFT code, with a search for lower electronic states, 2 runs (87 to 92 atoms): 24 to 39 s each on 16 vCPUs (AMD EPYC).", "searches for saddles and their ends with a learned potential, and not DFT (92 atoms): 20 s on one shared H100.", "rev-vdW-DF2 force constants of an adsorbate by finite differences in our DFT code (92 atoms): 394 s on 16 vCPUs (AMD EPYC)."]}